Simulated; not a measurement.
{"subject": "Diffusion of one Cu adatom on Ta(110) with W in a quarter of its top layer", "series": ["Adatoms on Ta(110) with W in a quarter of its top layer, in which the adatom changes", "Cu adatoms on Ta(110), with a solute in a quarter of its top layer, in which the solute changes"], "substrate": "The cell has Ta₆₀W₄ and one adatom, in 11.41 × 11.41 Å at 109°, and is 22.5 Å high. It was cut from the bcc crystal (a = 3.294 Å in r²SCAN+rVV10), with close-packed rows along x, and its lowest 32 atoms are held. The added element's arrangement is a chosen model, p(2×2), and wasn't compared with others, such as mixed, clustered or misfitted ones. The clean slab was relaxed in each semilocal method, also from one random shake, which found nothing lower by over 0.02 eV. No other reconstruction was tried, whatever the real face does.", "method": {"r²SCAN+rVV10": "Plane-wave PAW in the DFT code, with a cutoff of 450 eV (the middle of a smooth one), 3 × 3 k-points centred on Γ, Gaussian smearing of 0.15 eV extrapolated to zero, and a dipole correction. Sites and saddles were run without spin, unless a test of each found a lower magnetic state. Each site and saddle is converged to 0.03 eV/Å on DFT's own forces, and each saddle's DFT curvature along its path is negative or nearly zero, unless a doubt says otherwise. Forces had an SCF tolerance of 1e-6 eV an atom, which is looser than the default. Each energy had the default, and the program's search for lower electronic states.", "PBEsol": "Converged in the same way at its own lattice constant (-0.4%), with a cutoff of 420 eV. Its points began at r²SCAN+rVV10's, and it had no search of its own for other sites or paths.", "RPBE": "Converged in the same way at its own lattice constant (+1.4%), with a cutoff of 420 eV. Its points began at r²SCAN+rVV10's, and it had no search of its own for other sites or paths.", "search": "The learned potential PET-MAD-S v1.6.0 and then PET-OMAD-S v1.0.0, corrected to this case's 16 r²SCAN+rVV10 points, proposed the structures. From 13 unlike places it found 2 sites and traced 5 paths between sites, and 6 exchanges with one surface atom, of which DFT followed the lowest if it came within about 0.6 eV of the hops. Every energy here is DFT's, but which sites a saddle joins, and the stability of each point in other directions, rest on that corrected potential. An exchange that DFT didn't follow can still end far below the adatom's lowest site.", "left_out": "The energies have no zero-point or thermal part, and no spin–orbit coupling. The cell is neutral, and the surface has no defects but those named."}, "known_errors": ["No measurement on a strained, capped, alloyed or partly covered metal was compared. Against 87 measured barriers on flat faces, mostly of metals, r²SCAN+rVV10's median error is 26% (0.08 eV), more often too high than too low, which misses our mark of 20%. Between cases that share an adatom or a substrate and differ by over 0.1 eV, it has the right order in 169 of 186 pairs, with a mean error of 47% of the mean difference. The measurements have errors too, and those of different laboratories sometimes differ severalfold. On the 67 that all three have, the median errors are 25% in r²SCAN+rVV10, 26% in PBEsol and 19% in RPBE.", "Against 26 measured adsorption energies of metal atoms, nearly all on metals, r²SCAN+rVV10's median error is 26% (0.53 eV; always guessing the measured median gives 15%), and it binds too strongly in 21. That misses our mark of 10%.", "A harder search from other starts, begun on another potential, was made for 24 random cases of this sort. It changed none of 31 barriers by over 0.03 eV, and 2 more had a value in only one of the searches. Rearranged structures are only met by chance, and it met one over 0.1 eV below the usual search's lowest in 1 of those cases. In one its lowest site was 1.6 eV (20%) higher.", "In 15 random cases on flat metals, two more layers with a finer k-mesh and more vacuum changed barriers by a mean of 0.01 eV (2% of their mean size) and at most 0.03 eV, and adsorption energies by a mean of 0.04 eV (1% or less of their mean size) and at most 0.14 eV. In 1 case the larger cell gave no barrier. In one more the two cells' lowest sites were unlike structures, 2.8 eV apart.", "In 11 random cases on flat metals, a wider cell changed barriers by a mean of 0.01 eV (3% of their mean size) and at most 0.07 eV, and adsorption energies by a mean of 0.04 eV (1% of their mean size) and at most 0.11 eV. In one more the two cells' lowest sites were unlike structures, 1.1 eV apart."], "meanings": "An adsorption energy is from the clean slab and the free atom, and is negative where the atom binds. A barrier for hopping is the highest saddle on the lowest route that was found from the adatom's lowest site to a copy of it, less that site's energy. A structure counts as rearranged, and not as a site, if an atom of the slab has left its place, or if the adatom lies over 2 Å below where it would touch the slab from above (by covalent radii).", "energies_eV": {"barrier for hopping, in the easiest direction": {"r²SCAN+rVV10": 0.51, "PBEsol": 0.527, "RPBE": 0.434}, "adsorption energy": {"r²SCAN+rVV10": -4.115, "PBEsol": -4.043, "RPBE": -3.267}}, "agreement_between_methods": ["The barrier for hopping spans 0.093 eV among these 3 methods, or 19% of their mean size.", "The adsorption energy spans 0.848 eV among these 3 methods, or 22% of their mean size.", "They agree on the sign of each energy that more than one of them gives."], "rates_per_second": {"about": "At 25, 100, 250 and 400 °C, for crossing one copy of that saddle from the site that its barrier counts from, by transition-state theory with no tunnelling or recrossing. Every method takes r²SCAN+rVV10's prefactors, which treat the adatom alone, on a held slab, as a quantum harmonic oscillator. The prefactors haven't been checked against measurements, and an error of 0.1 eV in a barrier changes a rate 49-fold at 25 °C and 5.6-fold at 400 °C.", "hopping, in the easiest direction": {"prefactor": "1.6e12, 1.6e12, 1.6e12, 1.6e12 (from vibrations of 1.5, 3.6 and 5.4 THz at the site, and 3.4 and 5.5 THz across the saddle)", "r²SCAN+rVV10": "3.8e3, 2.1e5, 1.9e7, 2.4e8", "PBEsol": "2.0e3, 1.2e5, 1.3e7, 1.8e8", "RPBE": "7.3e4, 2.2e6, 1.0e8, 8.9e8", "fastest_over_slowest": "37, 18, 7.9, 5"}}, "routes_in_r²SCAN+rVV10": {"barrier for hopping, in the easiest direction": "Routes of this height span the whole plane. On the corrected potential one of them has 2 moves, of 3.4 and 2.3 Å, and advances by (1.9, -5.4) Å."}, "sites_and_saddles_in_r²SCAN+rVV10": {"lowest site": {"place": "a long bridge (the lattice's own site)", "nearest_neighbours_A": "1 W at 2.50, 1 Ta at 2.58, 2 Ta at 2.89", "height_over_the_clean_slab's_outermost_atom_A": 1.82, "most_displaced_atom_of_the_slab": "W, by 0.08 Å", "adatom's_Bader_charge_e": -0.4, "adatom's_Hirshfeld_moment_muB": 0.0, "change_in_the_work_function_eV": -0.19, "atoms_around_the_adatom_A": "Cu 0.00 0.00 0.00; W 0.93 1.31 -1.92; Ta -1.06 -1.50 -1.81; Ta -1.92 1.21 -1.78; Ta 1.79 -1.41 -1.78; Ta -0.05 -0.08 -4.03"}, "saddle of the hop": {"energy_over_the_lowest_site_eV": 0.51, "place": "a short bridge", "nearest_neighbours_A": "1 Ta at 2.50, 1 Ta at 2.52", "height_over_the_clean_slab's_outermost_atom_A": 1.99, "most_displaced_atom_of_the_slab": "Ta, by 0.09 Å", "adatom's_Bader_charge_e": -0.38, "adatom's_Hirshfeld_moment_muB": 0.0, "change_in_the_work_function_eV": -0.25, "adatom's_rough_share_of_the_motion_along_the_path": 0.97, "atoms_around_the_adatom_A": "Cu 0.00 0.00 0.00; Ta 0.45 -1.39 -2.03; Ta -0.52 1.41 -2.02; Ta -2.37 -1.31 -1.92; W 2.34 1.34 -2.05; Ta 3.30 -1.34 -1.97"}, "other site 1": {"energy_over_the_lowest_site_eV": 0.086, "place": "0.2 Å from a threefold site", "nearest_neighbours_A": "2 Ta at 2.59, 1 W at 2.62", "height_over_the_clean_slab's_outermost_atom_A": 1.85, "most_displaced_atom_of_the_slab": "Ta, by 0.07 Å", "adatom's_Bader_charge_e": -0.4, "adatom's_Hirshfeld_moment_muB": 0.0, "change_in_the_work_function_eV": -0.21, "atoms_around_the_adatom_A": "Cu 0.00 0.00 0.00; Ta -0.49 -1.74 -1.85; Ta 1.48 1.04 -1.85; W -1.45 1.02 -1.93; Ta 2.36 -1.67 -1.80; Ta 0.49 -0.35 -4.08; Ta -3.33 -1.67 -1.83; Ta 0.47 3.69 -1.84"}}, "clean_surface": {"work_function_eV": {"r²SCAN+rVV10": 4.92, "PBEsol": 4.82, "RPBE": 4.59}, "top_layer's_d_band_centre_from_the_Fermi_level_eV": {"r²SCAN+rVV10": {"Ta": 1.19, "W": 0.55}}}, "free_atom": {"moment_muB": {"r²SCAN+rVV10": 1.0, "PBEsol": 1.0, "RPBE": 1.0}}, "run_times": ["r²SCAN+rVV10 relaxation of a bulk metal in the DFT code (1 atoms): 12 s on 8 vCPUs (AMD EPYC).", "r²SCAN+rVV10 relaxation of a clean slab (64 atoms): 1,419 s on 16 vCPUs (AMD EPYC).", "search for sites and paths on the learned potential PET-MAD-S v1.6.0 (65 atoms): 481 s on 8 vCPUs (AMD EPYC).", "r²SCAN+rVV10 single points that steer the search in the DFT code, 2 runs (65 atoms): 336 to 616 s each on 16 vCPUs (AMD EPYC 9755, Intel Xeon).", "search for sites and paths on the learned potential PET-OMAD-S v1.0.0, corrected to the DFT points so far, 2 runs (65 atoms): 93 to 229 s each on 8 vCPUs (AMD EPYC, Intel Xeon).", "r²SCAN+rVV10 points that settle a minimum, and its search for lower states, in the DFT code, 2 runs (65 atoms): 1,643 to 2,346 s each on 16 vCPUs (AMD EPYC).", "r²SCAN+rVV10 points that settle a saddle, and its search for lower states, in the DFT code (65 atoms): 7,882 s on 16 vCPUs (Intel Xeon).", "r²SCAN+rVV10 single point of a clean slab, with the search for lower states, in the DFT code (64 atoms): 2,317 s on 16 vCPUs (AMD EPYC).", "r²SCAN+rVV10 states of a free atom in the DFT code (1 atoms): 31 s on 8 vCPUs (AMD EPYC).", "r²SCAN+rVV10 single points for the adatom's vibrations in the DFT code, 2 runs (65 atoms): 723 to 940 s each on 16 vCPUs (AMD EPYC 9755, Intel Xeon 6975P-C).", "PBEsol relaxation of a bulk metal in the DFT code (1 atoms): 8 s on 8 vCPUs (AMD EPYC).", "PBEsol relaxation of a clean slab, 2 runs (64 atoms): 67 to 487 s each on 16 vCPUs (AMD EPYC, Intel Xeon 6975P-C).", "PBEsol single point of a clean slab, with the search for lower states, in the DFT code (64 atoms): 642 s on 16 vCPUs (AMD EPYC).", "PBEsol states of a free atom in the DFT code (1 atoms): 11 s on 8 vCPUs (AMD EPYC).", "PBEsol points that settle a minimum, and its search for lower states, in the DFT code, 2 runs (65 atoms): 648 to 851 s each on 16 vCPUs (Intel Xeon).", "PBEsol points that settle a saddle, and its search for lower states, in the DFT code (65 atoms): 963 s on 16 vCPUs (AMD EPYC 9755).", "RPBE relaxation of a bulk metal in the DFT code (1 atoms): 9 s on 8 vCPUs (AMD EPYC).", "RPBE relaxation of a clean slab, 2 runs (64 atoms): 97 to 1,109 s each on 16 vCPUs (AMD EPYC 9755, Intel Xeon).", "RPBE single point of a clean slab, with the search for lower states, in the DFT code (64 atoms): 647 s on 16 vCPUs (AMD EPYC).", "RPBE states of a free atom in the DFT code (1 atoms): 11 s on 8 vCPUs (AMD EPYC).", "RPBE points that settle a minimum, and its search for lower states, in the DFT code, 2 runs (65 atoms): 586 to 837 s each on 16 vCPUs (AMD EPYC, Intel Xeon 6975P-C).", "RPBE points that settle a saddle, and its search for lower states, in the DFT code (65 atoms): 746 s on 16 vCPUs (Intel Xeon)."]}